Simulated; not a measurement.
{"formula": "LaNiC2", "space_group": "Amm2", "property": "phonon-limited electrical resistivity", "method": {"name": "Harmonic phonons and their coupling to the electrons by linear response in r²SCAN, without spin–orbit coupling, and then the Boltzmann equation, whose result our own script scales to the converged plasma energy", "program": "dft", "known_error": "In our tests it gave 0.35 to 1.6 times the measured resistivities of 37 compounds, and typically 0.85 times."}, "notes": ["The mesh of phonons stands for a supercell 11 Å wide. The electrons' smearing of 0.4 eV, with which the phonons were calculated, can hide a weak charge-density wave. For the sums over the Fermi surface, the phonons and their coupling were interpolated onto a much denser mesh.", "The resistivity that is given without an axis is the inverse of the conductivity's mean over directions, the mean free path is a mean too, and the plasma energy a root mean square.", "Spin fluctuations are left out, and if they are strong here they would add to the resistivity.", "In our tests on 20 superconductors, λ in r²SCAN was typically 1.5 times the value inferred from experiment."], "caution": "Some of these results are doubtful; see the notes after them.", "structure": {"cell": {"a": 4.012, "b": 4.535, "c": 6.115}, "sites": [["La", "2a", 0, 0, 0], ["Ni", "2b", 0.5, 0, 0.389], ["C", "4e", 0.5, 0.1495, 0.6986]], "relaxed_in": "r²SCAN", "starting_structure": "a calculated one from the Materials Project"}, "values": {"resistivity_300K_microohm_cm": 79, "resistivity_by_axis_300K_microohm_cm": {"a": 60, "b": 84, "c": 110}, "resistivity_rise_300K_percent_per_K": 0.42, "resistivity_77K_microohm_cm": 8.3, "resistivity_of_8nm_wire_along_best_of_three_axes_300K_microohm_cm": 72, "current_weighted_mean_free_path_300K_nm": 2.4, "drude_lifetime_300K_fs": 6.2, "electronic_thermal_conductivity_by_wiedemann_franz_300K_W_per_m_K": 9.2, "plasma_energy_eV": 3.2, "plasma_energy_by_axis_eV": {"a": 3.8, "b": 3.0, "c": 2.6}, "root_mean_square_fermi_speed_1e6_m_per_s": 0.32, "states_of_both_spins_at_fermi_level_per_eV_per_atom": 0.51, "electron_phonon_coupling_lambda": 0.77, "transport_electron_phonon_coupling": 0.8, "phonon_energy_below_which_half_of_the_transport_coupling_lies_meV": 34, "phonon_energy_below_which_half_of_the_resistivity_at_77K_lies_meV": 13}, "ground_state": {"method": "r²SCAN", "program": "dft", "energy_above_hull_meV_per_atom": 0, "magnetic_order": "none"}, "notes_on_the_results": {"notes": ["In μΩ cm, the resistivity is 1207 times the transport coupling, λ_tr, over the square of the plasma energy in eV, times 0.85 for how fully 300 K excites the phonons, and times 0.97 for the rest: the current favours the states that scatter least, and the bands change within kT of the Fermi level. The rise with temperature and the value at 77 K are by Ziman's formula, which at 77 K lay 10 to 80% above the full Boltzmann equation in our tests.", "The mean free path is so short that a real crystal's resistivity would begin to saturate, below the value given. The wire is a square one along a, the best of three directions at right angles, whose walls scatter every electron diffusely. Wires in other directions may differ: in our two tests on cubic metals, they gave up to 7% more in NiAl, and about twice as much in ReO₃.", "The mean free path isn't scaled to the converged plasma energy, and its convergence with the mesh for the Fermi surface wasn't checked. With an eighth of the points on the mesh for the Fermi surface, the resistivity comes out within 1%, and the wire's differs by 1%. The full mesh's density of states is within 3% of the converged one. The phonons' own mesh wasn't refined. The phonons were calculated directly at none of the wavevectors that would double the primitive cell, so an instability there could be missed."]}, "run_times": {"this_property": ["r²SCAN single point (4 atoms, 150 k-points): 6 s on 4 vCPUs (AMD EPYC).", "r²SCAN relaxation (4 atoms, 640 k-points, 4 steps): 13 s on 4 vCPUs (AMD EPYC).", "r²SCAN relaxation (4 atoms, 4,032 k-points, 4 steps): 37 s on 16 vCPUs (Intel Xeon).", "r²SCAN DFPT electron–phonon coupling with its ground state, Boltzmann resistivity and Eliashberg equations (4 atoms, 9×9×9 k-mesh, 3×3×3 q-mesh, 22×22×22 fine k- and q-mesh): 57 min on 16 vCPUs (AMD EPYC).", "Together these used 15 vCPU-hours."]}}